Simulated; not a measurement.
{"step": "CH3N* → CH3* + N*", "face": "Mo(111)", "about": "Part of a network of reactions for the thermal atomic layer deposition of Mo on itself. The slab was cut from the crystal at rev-vdW-DF2's lattice (a = 3.149 Å), and is 9.7 Å thick, with its lowest 50% of atoms held. In rev-vdW-DF2 its surface energy is 8% above that of the lowest face that was tried, (110). In rev-vdW-DF2's tests of this slab with Cl, CO and an adatom, a finer k-mesh than the energies' moved an energy of adsorption by up to 0.03 eV (1.5%), a wider cell (where the site was the same) by 0.010 eV (0.6%), and more held layers by 0.06 eV (3.7%), where the percentages are of those energies' mean size.", "method": "Plane-wave PAW DFT in our DFT code. rev-vdW-DF2 made the structures and vibrations, from starts that learned potentials proposed, and r²SCAN+rVV10, optB88-vdW and RPBE are single points on those structures. optB88-vdW is close kin to rev-vdW-DF2, so their agreement shows little, and RPBE has no dispersion, so it binds large fragments too weakly. A star marks what is adsorbed. Each fragment is alone in its cell on a clean face, where a film that grows is crowded and rough. Energies are electronic, with no zero-point energy unless they say so. The slab is Mo84, with its lowest 42 atoms held, in a cell of 1.20 nm² by 25 Å, with a dipole correction. Its k-mesh is 2×2 shifted for structures and 3×3 shifted for energies, which are extrapolated from a Gaussian smearing of 0.2 eV. Each energy had a search for lower electronic states. rev-vdW-DF2's also tested for a magnet, and the other methods have spin only where it found one. Wavenumbers are with the slab held still, so by the reduced mass the stretch of a bond to one of its atoms is too low, by up to about half where that atom is much the lighter. Reactants and products are each at their lowest found, and apart, from runs that aren't among those timed here. Atoms count as bonded within 1.22 times the sum of their covalent radii plus 0.1 Å, and hollows of different stacking aren't told apart.", "search": "The learned potential PET-MAD began 18 scans and 40 guesses with the bonds half made, and refined the lowest, which it also tried at 24 other places. Another learned potential climbed from 32 copies of the lowest tops. DFT tried 1 of the lowest paths, and a lower one may exist. Moves between sites and conformers are taken to be faster than the step. One calculator jumped between all these structures, which is the likely cause of any warning on its trajectory's energy.", "known_errors": ["Against 15 barriers of small molecules on Ru, Rh, Ir and NiAl, derived from measurements (three are those of functionals that match molecular beams, one of them RPBE), the mean absolute error was 0.41 eV (46% of the mean size) in rev-vdW-DF2, 0.50 (55%) in r²SCAN+rVV10, 0.35 (39%) in optB88-vdW and 0.16 (18%) in RPBE. On average rev-vdW-DF2 put the 7 from the gas 0.56 eV (77%) too low, the 5 splittings on the surface 0.29 eV (31%) too low and the 3 recombinations 0.28 eV (22%) too high. In rev-vdW-DF2, 29 differences between them of over 0.2 eV (0.87 on average) were 58% off, and 86% had the right sign. So rev-vdW-DF2 missed our pass mark (0.2 eV and 25%, with differences under 50% off and 85% right in sign). RPBE met it. Trends between faces are barely tested. No measured case had a halogen, a precursor or a large ligand, or was on Mo or a silicide.", "A random 162 steps were searched again on PET-MAD alone, about three times as hard and from another seed. In rev-vdW-DF2 its top was over 0.1 eV lower (about 14% of a typical barrier) in 24, and that much higher in 11. Only 10 of the lower ones were converged saddles that lead to the products, and those were at most 0.5 eV lower.", "As a test of the program alone, VASP made r²SCAN+rVV10 single points on the same structures for 1099 steps of smaller fragments without spin. Its barriers differed from our DFT code's by a mean 0.004 eV (0.6% of their mean size), and by at most 0.03."], "outcome": "The top is a saddle that was converged on DFT's forces, with a negative curvature along its mode. DFT relaxations from its two sides gave the structures before and after it. Those could stop at 0.05 eV/Å, so either may be a shelf and no true minimum.", "top_above_the_reactants_eV": {"rev-vdW-DF2": 1.03, "r²SCAN+rVV10": 1.13, "optB88-vdW": 1.04, "RPBE": 1.0, "range": "0.13 eV, 12% of their mean size (0.10 eV without RPBE)"}, "reaction_energy_eV": {"rev-vdW-DF2": -0.64, "r²SCAN+rVV10": -0.75, "optB88-vdW": -0.63, "RPBE": -0.66, "range": "0.12 eV, 18% of their mean size (0.12 eV without RPBE)", "signs": "agree"}, "rates": {"about": "By transition-state theory, at kT/h over the highest in free energy of the top and the two sides, with no tunnelling, diffusion or count of equivalent paths. Where two fragments meet, a constant is per site, and is to be multiplied by both coverages. The adsorbate's atoms vibrate harmonically on a rigid slab, with imaginary modes and those under 50 cm⁻¹ raised to that, which understates the entropy of what is loosely bound.", "°C": [200, 300, 400], "forward": {"rev-vdW-DF2_zero_point_change_to_the_top_eV": -0.09, "rev-vdW-DF2_prefactor_over_the_top_at_300_°C_per_s": "4.8e+12", "log10_rate_constant_per_s": {"rev-vdW-DF2": [2.6, 4.4, 5.7], "r²SCAN+rVV10": [1.5, 3.5, 4.9], "optB88-vdW": [2.5, 4.3, 5.6], "RPBE": [2.9, 4.6, 5.9], "range": [1.4, 1.1, 1.0], "range_without_RPBE": [1.1, 0.9, 0.8]}}, "backward": {"rev-vdW-DF2_zero_point_change_to_the_top_eV": 0.02, "rev-vdW-DF2_prefactor_over_the_top_at_300_°C_per_s": "9.4e+12", "log10_rate_constant_per_s": {"rev-vdW-DF2": [-5.0, -1.9, 0.4], "r²SCAN+rVV10": [-7.3, -3.8, -1.2], "optB88-vdW": [-5.1, -1.9, 0.3], "RPBE": [-5.0, -1.8, 0.4], "range": [2.3, 2.0, 1.6], "range_without_RPBE": [2.3, 1.9, 1.6]}}}, "in_rev-vdW-DF2": {"apart": {"CH3N*": "N to 4 Mo", "CH3*": "C to 3 Mo", "N*": "N to 4 Mo"}, "along_the_path": {"before": {"eV_against_the_top_on_the_structures_mesh": -1.03, "parting_C1–N5_Å": 1.47, "bonded": "N to 4 Mo"}, "top": {"eV_against_the_top_on_the_structures_mesh": 0.0, "parting_C1–N5_Å": 1.94, "bonded": "C to 1 Mo; N to 4 Mo"}, "after": {"eV_against_the_top_on_the_structures_mesh": -1.73, "parting_C1–N5_Å": 3.91, "bonded": "C to 2 Mo; H to 1 Mo; N to 4 Mo"}}, "at_the_top": {"bonds_to_the_slab_Å": {"C1–Mo(s)": [2.34], "N5–Mo(s)": [2.04, 2.09, 2.11, 2.18]}, "own_bonds_Å": {"C1–H2": 1.12, "C1–H3": 1.09, "C1–H4": 1.09}, "bader_charge_e": -1.19, "bader_charges_e": {"C1": -0.12, "H2": -0.0, "H3": 0.04, "H4": 0.04, "N5": -1.15}, "work_function_eV": {"clean": 4.27, "with_it": 4.06}, "d_band_centre_of_the_bonded_atoms_when_clean_eV": -0.17, "largest_move_of_a_slab_atom_Å": 0.22, "wavenumbers_cm-1": "556i 114 142 282 327 417 465 718 778 1137 1320 1384 2691 3015 3094", "structure_Å": "C1 0.00 0.00 2.06; H2 0.58 -0.95 2.23; H3 -1.04 -0.19 2.34; H4 0.45 0.84 2.60; N5 -0.52 0.88 0.42; Mo(s) 1.17 -0.45 0.08; Mo(s) -1.23 0.02 -1.37; Mo(s) 0.62 2.13 -0.73; Mo(s) -2.00 2.31 0.03"}}, "run_times": ["a search for a fragment's poses with the learned potential PET-MAD (89 atoms): 122 s on 16 vCPUs (Intel Xeon).", "a search for a step's saddles with the learned potential PET-MAD (89 atoms): 957 s on 16 vCPUs (AMD EPYC).", "rev-vdW-DF2 search for a saddle and its ends in our DFT code, with the learned potential PET-MAD choosing the steps (89 atoms): 897 s on 16 vCPUs (AMD EPYC).", "rev-vdW-DF2 relaxation of a slab in our DFT code (84 atoms): 71 s on 16 vCPUs (Intel Xeon).", "rev-vdW-DF2 single point on a slab in our DFT code, with a search for lower electronic states, 3 runs (84 to 89 atoms): 55 to 929 s each on 16 vCPUs (AMD EPYC, Intel Xeon).", "r²SCAN+rVV10 single point on a slab in our DFT code, with a search for lower electronic states, 2 runs (84 to 89 atoms): 183 to 512 s each on 16 vCPUs (AMD EPYC).", "optB88-vdW single point on a slab in our DFT code, with a search for lower electronic states, 2 runs (84 to 89 atoms): 81 to 265 s each on 16 vCPUs (Intel Xeon).", "RPBE single point on a slab in our DFT code, with a search for lower electronic states, 2 runs (84 to 89 atoms): 168 to 242 s each on 16 vCPUs (Intel Xeon).", "searches for saddles and their ends with a learned potential, and not DFT (89 atoms): 23 s on one shared H100.", "rev-vdW-DF2 force constants of an adsorbate by finite differences in our DFT code (89 atoms): 751 s on 16 vCPUs (AMD EPYC)."]}